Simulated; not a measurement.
{"formula": "CrCmO3", "space_group": "Pnma", "property": "orbital make-up of the electronic states", "method": {"name": "r²SCAN+U (U = 1 eV on Cr), with Löwdin's projections of the states", "program": "our DFT code", "known_error": "In our tests on eleven compounds of Cr to Ni, VASP's U, which acts on other orbitals than our DFT code's, gave the d states 1 to 9 points more of the valence edge, in one made the lowest empty state another band's, and moved the d states' centre up by up to 0.4 eV and the anion's p down by up to 0.6 in the five where those were compared, while another choice of orbitals often changes a share by 10 to 60% of itself."}, "notes": ["Our DFT code projects the states on free atoms' orbitals, made orthogonal by Löwdin's method, and our own script averages over energy, so counts and shares are approximate.", "A shell's centre is the mean energy of the middle 80% of its filled states, over all its element's atoms, and its marks are the means around their 10% and 90% points. Its count includes its share of the bonds, so a formally empty shell has one too.", "What a shell has below the lowest energy that is counted, as in the 2s bands of N, O and F, is left out, so its count can be short.", "Energies are from the valence-band top, and states are counted down to −12 eV. A shell may have gaps between its marks, so its centre is a mean and needn't be a level. Weight in a distant band can pull a mark far out, and the centre too.", "The U lowers the filled states of the shell that it acts on and raises the empty ones, so these figures depend on its size.", "In reality the 5f states of Cm are much changed by spin–orbit coupling and by correlation, which are left out, so their figures are only a rough guide.", "The shares of the highest filled and the lowest empty state are means over any states that are degenerate with them. Those within 0.3 eV can differ, since a flatter band nearby can outweigh that state.", "The rest of the states lies in shells that aren't named, such as most elements' outer s, or in no orbital, as between the atoms. Most metals' empty p shells aren't projected on, so their neighbours' counts and shares take in part of that weight.", "The d shell of Cm is wide enough to take in part of the neighbours' states, so its weight in the filled states can be too high.", "The remaining notes are on the crystal's structure and ground state.", "Nearly all the compounds of Cm from which the hull is built are copies of like elements' compounds, so a missing competing phase is likelier than usual.", "In our tests on oxides, the gap in r²SCAN with a U missed measured ones by 0.5 eV on average, and was about as often too wide as too narrow.", "With spin–orbit coupling a gap in r²SCAN+U is usually too narrow, so it needn't be nearer the real one than the gap without.", "r²SCAN+U can choose the wrong magnetic order, or give one to a crystal that really has none."], "structure": {"cell": {"a": 5.537, "b": 7.691, "c": 5.389}, "sites": [["Cr", "4a", 0, 0, 0], ["Cm", "4c", 0.052, 0.25, 0.4874], ["O", "4c", 0.4772, 0.25, 0.5875], ["O", "8d", 0.2075, 0.5462, 0.7057]], "relaxed_in": "r²SCAN+U (U = 1 eV on Cr)", "starting_structure": "a guess, made by putting other elements into another crystal's structure, with its cell estimated from like compounds, by learned potentials and a fit to DFT's volumes"}, "values": {"filled_shells": {"Cr 3d": {"electrons_per_atom": 4.1, "centre_eV": -2.37, "lower_mark_eV": -5.0, "upper_mark_eV": -0.2}, "Cm 6d": {"electrons_per_atom": 1.2, "centre_eV": -3.79, "lower_mark_eV": -5.5, "upper_mark_eV": -1.2}, "Cm 5f": {"electrons_per_atom": 7.1, "centre_eV": -1.26, "lower_mark_eV": -2.7, "upper_mark_eV": -0.7}, "O 2p": {"electrons_per_atom": 4.9, "centre_eV": -3.35, "lower_mark_eV": -5.2, "upper_mark_eV": -1.1}}, "shares_within_0.3_eV_of_the_valence_band_top_percent": {"Cr 3d": 44, "O 2p": 36, "Cm 5f": 15, "Cm 6d": 2, "the rest": 2}, "shares_within_0.3_eV_of_the_conduction_band_bottom_percent": {"Cr 3d": 78, "O 2p": 7, "Cm 5f": 4, "Cm 6d": 2, "the rest": 9}, "shares_of_the_highest_filled_state_percent": {"Cr 3d": 46, "O 2p": 40, "Cm 5f": 10, "Cm 6d": 2, "the rest": 2}, "shares_of_the_lowest_empty_state_percent": {"Cr 3d": 82, "O 2p": 4, "Cm 5f": 3, "Cm 6d": 2, "the rest": 9}}, "ground_state": {"method": "r²SCAN+U", "program": "our DFT code", "energy_above_hull_meV_per_atom": 0, "magnetic_order": "antiferromagnetic"}, "run_times": {"this_property": ["Our DFT code, r²SCAN+U single point with density of states (20 atoms, 100 k-points, 880-point k-mesh for the density of states, spin-polarised): 5.8 min on 16 vCPUs (Intel Xeon)."]}}